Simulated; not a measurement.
{"formula": "Ba3Au3Zn", "space_group": "C2/m", "property": "Mössbauer parameters", "of": {"nucleus": "197Au"}, "method": {"name": "r²SCAN", "program": "dft", "known_error": "Those of linear gold(I) were 11 to 38% too small, and those of square-planar gold(III) up to 1.9 mm/s off, most of all where the measured one is near zero."}, "notes": ["Spin–orbit coupling is left out, which can move the gradients at and beside Au. In our tests it moved some heavy elements' by next to nothing, and Bi's in Bi₂Se₃ by over half.", "The line was fitted to shifts from −1.47 to +2.45 mm/s, so one outside that range may be further off."], "structure": {"cell": {"a": 12.142, "b": 4.547, "c": 16.82, "beta": 108.79}, "sites": [["Ba", "4i", 0.0338, 0, 0.2737], ["Ba", "4i", 0.1705, 0, 0.5794], ["Ba", "4i", 0.3283, 0, 0.9007], ["Au", "4i", 0.0624, 0, 0.9382], ["Au", "4i", 0.319, 0, 0.2573], ["Au", "4i", 0.454, 0, 0.5745], ["Zn", "4i", 0.3923, 0, 0.1215]], "relaxed_in": "r²SCAN", "starting_structure": "a calculated one from the Alexandria database"}, "values": {"sites": {"Au1": {"isomer_shift_mm_per_s": null, "quadrupole_splitting_mm_per_s": 2.33, "Vzz_1e21_V_per_m2": 21.9, "asymmetry": 0.08, "Vzz_axis": "at 87° to its shortest bond (to Zn)"}, "Au2": {"isomer_shift_mm_per_s": null, "quadrupole_splitting_mm_per_s": -1.98, "Vzz_1e21_V_per_m2": -17.9, "asymmetry": 0.52, "Vzz_axis": "towards a neighbouring Zn"}, "Au3": {"isomer_shift_mm_per_s": null, "quadrupole_splitting_mm_per_s": 0.85, "Vzz_1e21_V_per_m2": 7.72, "asymmetry": 0.47, "Vzz_axis": "along b"}}}, "ground_state": {"method": "r²SCAN", "program": "dft", "energy_above_hull_meV_per_atom": 13, "magnetic_order": "none"}, "notes_on_the_results": {"notes": ["The parameters are for atoms at rest. Velocities are for the γ ray of 77.3 keV. The splitting has the sign of eQVzz, for the ground level's tabulated quadrupole moment Q of +547 mb (Stone, IAEA, INDC(NDS)-0833, 2021). A site's number counts its element's sites in the structure's order.", "At Au1 the isomer shift comes out as +6.01 mm/s.", "At Au2 the isomer shift comes out as +6.55 mm/s.", "At Au3 the isomer shift comes out as +7.07 mm/s.", "By Löwdin's projections in the DFT code, Au1's d orbitals hold 9.73 electrons, and dxy + dx²−y² − (dxz + dyz)/2 − dz² is −0.01, with z along the axis of Vzz; Au2's d orbitals hold 9.73 electrons, and dxy + dx²−y² − (dxz + dyz)/2 − dz² is +0.01, with z along the axis of Vzz; Au3's d orbitals hold 9.72 electrons, and dxy + dx²−y² − (dxz + dyz)/2 − dz² is 0.00, with z along the axis of Vzz. These counts move charge from anions to cations, so they compare only between sites with like neighbours, and to about 0.03 electron. A positive imbalance makes Vzz more positive, but uneven p orbitals, which aren't counted, often outweigh it.", "The isomer shift is against a source in Pt, from the density at the nucleus by a straight line that is fitted to the measured shifts of 12 sites. It misses those by nearly a fifth of their range, so the shift isn't given as a value."]}, "run_times": {"this_property": ["r²SCAN single point with electric field gradients (14 atoms, 480 k-points): 2.5 min on 16 vCPUs (Intel Xeon).", "r²SCAN single point with electric field gradients on a coarser k-mesh as a check (14 atoms, 225 k-points): 2.1 min on 4 vCPUs (Intel Xeon).", "r²SCAN single point (14 atoms, 225 k-points): 31 s on 16 vCPUs (AMD EPYC).", "Together these used 56 vCPU-minutes."]}}